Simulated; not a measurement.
{"formula": "Cd2SnGeAs4", "space_group": "I-4", "property": "band gap", "method": {"name": "HSE06, without phonons or spin–orbit coupling, but for the values that name the coupling", "program": "dft"}, "notes": ["The change that spin–orbit coupling makes to the gap is from HSE06 made self-consistent with it.", "In our tests on 16 gaps under 4 eV, HSE06 with the coupling was 0.2 eV narrower than measured on average, and it can be 1 eV narrower in an ionic crystal."], "structure": {"cell": {"a": 6.033, "c": 11.619}, "sites": [["Cd", "2a", 0, 0, 0], ["Cd", "2c", 0, 0.5, 0.25], ["Sn", "2b", 0, 0, 0.5], ["Ge", "2d", 0, 0.5, 0.75], ["As", "8g", 0.2338, 0.2639, 0.6306]], "relaxed_in": "r²SCAN+rVV10", "starting_structure": "a calculated one from the Materials Project"}, "values": {"band_gap_eV": 0.41, "gap_type": "direct", "valence_top_at": "Γ", "conduction_bottom_at": "Γ", "least_direct_gap_eV": 0.41, "band_gap_with_spin_orbit_eV": 0.33, "least_direct_gap_with_spin_orbit_eV": 0.33}, "ground_state": {"method": "r²SCAN+rVV10", "program": "dft", "energy_above_hull_meV_per_atom": 3, "band_gap_eV": 0.07, "band_gap_with_spin_orbit_eV": 0.0, "magnetic_order": "none"}, "notes_on_the_results": {"on_the_method": {"known_error": "In our tests on 27 semiconductors to which it gave under 1 eV, HSE06 missed the measured gap by 0.2 eV on average."}}, "run_times": {"this_property": ["HSE06 single point with band energies, 2 runs (8 atoms, 75 k-points): 55 s (bands at 1 k-point) and 74 s (bands at 3 k-points) on 16 vCPUs (Intel Xeon).", "HSE06+SOC single point (8 atoms, 75 k-points): 11 min on 16 vCPUs (Intel Xeon).", "HSE06+SOC single point with band energies, 3 runs (8 atoms, 75 k-points, bands at 3 k-points): 2.6 to 6.0 min each on 32 vCPUs (AMD EPYC), summing to 13 min.", "Together these used 11 vCPU-hours."]}}